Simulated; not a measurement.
{"material": "amorphous SiO₂/largely crystalline HfO₂ with an oxide layer of 75% Sm and 25% Al", "family": "dipole layers between amorphous silica and largely crystalline hafnia", "design": {"dopant": "Sm", "codopant": "Al", "share": 25}, "added_cations_1e14_per_cm2": {"Al": 1.81, "Sm": 5.44}, "method": "Learned potentials made this structure. NEP89 quenched the two films, and PET-MAD relaxed them, and then, with every mass set to 25 u, melted the middle of the stack at 5000 K, held it at 3200 K for 4.5 ps, cooled it to 1400 K in 9 ps and then to 100 K, and relaxed it. r²SCAN in our DFT code at 500 eV (PAW, Γ point, dipole correction) then relaxed it for up to 12 steps, towards 0.12 eV/Å. Atoms tagged 0 stayed where the potentials put them, and those tagged 2 moved as one body. The undoped stacks' and crystalline oxides' values were calculated beforehand in our DFT code, with the same PAW files. A threshold shift is the vacuum step of a blank, which is the same stack with a layer of HfO₂, less this stack's. The learned potential is poor for open 4f shells, so it melted Y in place of Sm, and only the DFT relaxation tells the two apart. There Sm is trivalent, with its 4f electrons held in the core, so their levels are left out of the gap.", "check_against_measurements": "This method missed its check: for six elements, differences between mean shifts were 0.32 V off, where 0.25 was allowed and predicting no change gives 0.44. That supports a large change's direction, and not its size. The other quantities are unchecked. Measured with Al alone, in other stacks: +40 mV for each 10¹⁴/cm² (Suarez-Segovia et al., IEEE Electron Device Letters), and +0.12 V for 0.56 nm of its oxide (Zheng et al., IEEE Transactions on Electron Devices, 2022). No measured shift was compared for Sm.", "limits": "There is no silicon channel, gate metal or fixed charge, and the layer was put at the interface by hand. The potentials have no explicit long-range electrostatics. PET-MAD's energies favour large dipoles more than r²SCAN's do, so it probably exaggerates differences between layers. The slab's free faces can set its gap. The melt's height is fixed by an assumed volume for each oxide, which the added thickness mostly repeats.", "note": "This is one small glass. Its step scatters from glass to glass by 0.6 to 1.2 V, depending on the layer, so only the mean of many is a prediction. A state's shares are as our DFT code divides it among the atoms, and another division would give other shares.", "caution": "Some of these results are doubtful; see the notes after them.", "zero_of_the_shifts": "The blank only adds HfO₂ to HfO₂, which should shift nothing, yet its vacuum step lies 0.26 ± 0.05 V from that of the stack with no layer, for an unknown cause. So the zero of these shifts is unsure by about that much, and those from the blank were mostly more negative than the measured ones.", "threshold_shift_of_all_cells_V": {"mean": -0.41, "standard_error": 0.08, "cells": 128, "mean_from_the_stack_with_no_layer": -0.145}, "r2SCAN": {"vacuum_step_hafnia_less_silica_eV": -4.162, "slab_gap_eV": 1.802, "highest_filled_state_shares": {"Si": 0.04, "O": 0.95, "Hf": 0.0, "Sm": 0.01, "Al": 0.0}, "lowest_empty_state_shares": {"Si": 0.0, "O": 0.4, "Hf": 0.59, "Sm": 0.01, "Al": 0.0}, "threshold_shift_V": 2.689, "largest_force_left_eV_per_angstrom": 0.405, "dopants": {"Al": {"effective_coordination_number": 4.44, "oxygen_bond_angstrom": 1.799, "share_of_its_oxygens_on_Si": 0.22, "share_of_its_oxygens_on_Hf": 0.78}, "Sm": {"effective_coordination_number": 4.88, "oxygen_bond_angstrom": 2.281, "share_of_its_oxygens_on_Si": 0.39, "share_of_its_oxygens_on_Hf": 0.64}}, "Si_O_Si_bridges": 41, "oxygens_on_one_Si": 14, "O_O_bonds": 0}, "structure_from_the_learned_potentials": {"cell_angstrom": [10.5, 10.5, 29.0], "elements": "Si Si O O O O O Si O O Si O O O Si O O O Si O O Si Si O O O O Si O O O O Si O Si O Si O Si O O O O O Si O Si Si Si O O Si Si O O O O O O Si O O O O O Si O Si Si O Si O O O O Hf O Hf Hf Hf O O O O O O Hf Hf Hf O O O Hf Hf Hf O O O O O Hf O O O O Hf Hf O O Hf O Hf O O O Hf Hf O O O Hf Hf O O Hf O Hf Hf O Hf O Hf O O O O O O O O O O O O Sm O Sm O Sm Sm O O O O O Al O O Sm O O O Sm Al", "tags": "00011101010000001100100100011011000111101101111110000000010110110001011022212212211211211212211211212222111122221212121212111122212211111111222211111111111111111111", "positions_angstrom": [[7.484, 8.54, 6.13], [7.099, 0.85, 6.119], [1.597, 6.34, 5.788], [6.973, 6.182, 16.143], [4.079, 2.292, 13.129], [4.902, 6.695, 14.914], [4.735, 9.194, 8.797], [3.598, 9.18, 11.722], [6.748, 2.186, 5.252], [10.44, 0.583, 11.048], [2.865, 2.581, 6.255], [6.34, 3.605, 7.363], [8.898, 7.745, 6.177], [1.711, 3.65, 5.818], [1.023, 4.974, 6.43], [5.766, 0.5, 7.019], [3.53, 4.35, 9.829], [5.649, 3.812, 11.902], [5.43, 6.338, 5.894], [4.28, 2.982, 5.615], [6.562, 0.282, 9.541], [6.027, 9.98, 8.269], [9.657, 0.68, 7.949], [9.675, 2.958, 11.26], [5.428, 6.012, 7.509], [2.886, 7.628, 7.745], [1.308, 4.886, 8.032], [5.001, 2.338, 11.762], [1.67, 6.444, 10.225], [9.919, 5.189, 6.238], [1.308, 5.99, 16.721], [10.261, 5.128, 12.696], [6.574, 5.019, 8.146], [10.076, 2.051, 8.743], [5.82, 3.424, 5.822], [1.649, 2.512, 10.201], [6.459, 7.313, 15.037], [6.232, 1.312, 11.932], [9.492, 4.546, 11.387], [6.456, 7.503, 5.464], [0.44, 9.852, 15.725], [9.936, 5.158, 9.977], [7.07, 8.876, 7.678], [5.202, 9.492, 11.496], [4.492, 2.302, 14.689], [6.638, 4.599, 9.658], [6.408, 5.057, 11.18], [6.469, 10.433, 11.123], [9.464, 9.807, 10.689], [3.097, 2.569, 7.855], [2.08, 8.963, 5.659], [1.762, 10.338, 6.489], [2.645, 7.499, 6.14], [8.332, 1.097, 7.139], [2.472, 10.2, 7.933], [7.482, 9.965, 5.319], [10.321, 6.966, 8.188], [2.825, 8.954, 10.276], [4.007, 6.961, 5.451], [0.647, 5.912, 9.156], [3.524, 7.746, 12.517], [2.395, 1.121, 5.734], [9.379, 9.992, 9.047], [4.168, 1.97, 10.412], [0.201, 0.15, 6.819], [9.241, 6.435, 7.067], [7.943, 5.784, 7.759], [0.118, 2.021, 10.301], [3.154, 8.936, 8.667], [9.98, 8.436, 11.312], [3.095, 2.876, 9.486], [5.884, 4.93, 5.166], [5.614, 4.265, 21.817], [5.616, 7.765, 21.811], [8.142, 0.772, 22.012], [0.214, 7.821, 19.669], [8.139, 7.77, 22.008], [4.358, 0.765, 23.395], [5.335, 0.698, 19.789], [9.607, 4.267, 23.407], [2.888, 7.762, 22.002], [4.359, 6.754, 17.743], [2.628, 5.528, 13.736], [0.367, 0.778, 21.813], [5.447, 1.021, 15.055], [1.428, 6.135, 20.068], [4.359, 4.263, 23.4], [5.156, 5.159, 16.421], [2.545, 5.867, 18.277], [5.648, 2.517, 23.774], [9.823, 2.498, 19.946], [0.363, 4.265, 21.824], [9.608, 7.768, 23.395], [0.606, 7.974, 16.194], [10.399, 4.467, 19.727], [3.208, 2.511, 23.829], [6.344, 8.764, 15.758], [6.682, 7.98, 18.377], [0.399, 9.52, 23.758], [3.519, 4.277, 17.293], [1.776, 9.516, 22.29], [0.365, 7.764, 21.813], [2.892, 0.768, 22.004], [3.209, 9.513, 23.816], [6.429, 0.539, 17.99], [0.063, 0.655, 19.659], [5.232, 4.086, 19.741], [6.275, 4.268, 17.984], [8.458, 6.023, 23.828], [9.611, 0.769, 23.398], [5.618, 0.775, 21.815], [1.772, 2.515, 22.303], [7.288, 7.405, 13.723], [5.647, 9.516, 23.762], [1.652, 0.902, 18.375], [7.024, 6.018, 22.3], [5.347, 10.231, 16.478], [8.139, 4.268, 22.02], [4.218, 2.342, 19.479], [3.209, 6.018, 23.826], [8.056, 9.461, 18.623], [7.026, 9.52, 22.299], [1.567, 3.946, 18.804], [9.459, 8.018, 17.87], [2.118, 2.682, 17.246], [6.748, 2.483, 20.144], [4.356, 7.762, 23.39], [1.771, 6.012, 22.302], [8.46, 9.519, 23.826], [5.192, 7.429, 19.591], [0.398, 6.02, 23.774], [7.024, 2.519, 22.305], [7.968, 9.903, 11.434], [1.531, 9.589, 20.152], [6.836, 9.759, 20.23], [3.452, 10.035, 16.899], [4.033, 5.693, 19.926], [1.727, 8.101, 18.17], [9.125, 0.638, 18.175], [9.465, 9.441, 20.065], [8.46, 2.518, 23.834], [5.647, 6.017, 23.767], [0.4, 2.515, 23.777], [2.888, 4.264, 22.017], [2.233, 10.374, 14.761], [9.146, 4.297, 18.145], [0.798, 4.985, 14.718], [7.983, 5.186, 11.742], [3.315, 5.76, 11.379], [9.155, 7.153, 12.796], [2.882, 10.194, 12.742], [6.598, 5.956, 20.098], [4.208, 9.506, 19.402], [3.134, 1.966, 15.557], [5.472, 6.304, 11.329], [2.585, 9.715, 18.518], [10.168, 6.952, 14.782], [0.756, 3.19, 16.062], [8.03, 2.52, 18.365], [2.368, 8.157, 15.106], [9.418, 6.253, 19.88], [5.221, 3.649, 15.178], [7.95, 6.123, 18.201], [3.329, 7.084, 14.118]]}, "structure_after_r2SCAN": {"cell_angstrom": [10.5, 10.5, 29.0], "elements": "Si Si O O O O O Si O O Si O O O Si O O O Si O O Si Si O O O O Si O O O O Si O Si O Si O Si O O O O O Si O Si Si Si O O Si Si O O O O O O Si O O O O O Si O Si Si O Si O O O O Hf O Hf Hf Hf O O O O O O Hf Hf Hf O O O Hf Hf Hf O O O O O Hf O O O O Hf Hf O O Hf O Hf O O O Hf Hf O O O Hf Hf O O Hf O Hf Hf O Hf O Hf O O O O O O O O O O O O Sm O Sm O Sm Sm O O O O O Al O O Sm O O O Sm Al", "tags": "00011101010000001100100100011011000111101101111110000000010110110001011022212212211211211212211211212222111122221212121212111122212211111111222211111111111111111111", "positions_angstrom": [[7.484, 8.54, 6.13], [7.099, 0.85, 6.119], [1.597, 6.34, 5.788], [7.021, 6.727, 15.74], [4.171, 2.374, 13.186], [4.882, 7.129, 14.664], [4.735, 9.194, 8.797], [3.64, 9.323, 11.62], [6.748, 2.186, 5.252], [10.523, 0.681, 11.02], [2.865, 2.581, 6.255], [6.34, 3.605, 7.363], [8.898, 7.745, 6.177], [1.711, 3.65, 5.818], [1.023, 4.974, 6.43], [5.766, 0.5, 7.019], [3.634, 4.42, 9.689], [5.531, 3.96, 11.878], [5.43, 6.338, 5.894], [4.28, 2.982, 5.615], [6.589, 0.318, 9.514], [6.027, 9.98, 8.269], [9.657, 0.68, 7.949], [9.689, 3.002, 11.254], [5.428, 6.012, 7.509], [2.886, 7.628, 7.745], [1.308, 4.886, 8.032], [5.013, 2.427, 11.742], [1.689, 6.48, 10.202], [9.919, 5.189, 6.238], [1.179, 6.532, 16.81], [10.248, 5.175, 12.726], [6.574, 5.019, 8.146], [10.076, 2.051, 8.743], [5.82, 3.424, 5.822], [1.656, 2.691, 10.195], [6.426, 7.769, 14.577], [6.296, 1.458, 11.87], [9.485, 4.577, 11.41], [6.456, 7.503, 5.464], [0.45, 10.368, 15.476], [9.941, 5.252, 10.038], [7.07, 8.876, 7.678], [5.257, 9.617, 11.483], [4.694, 2.667, 14.695], [6.696, 4.548, 9.65], [6.426, 5.112, 11.12], [6.535, 10.541, 11.1], [9.531, 9.93, 10.664], [3.097, 2.569, 7.855], [2.08, 8.963, 5.659], [1.762, 10.338, 6.489], [2.645, 7.499, 6.14], [8.332, 1.097, 7.139], [2.472, 10.2, 7.933], [7.482, 9.965, 5.319], [10.321, 6.966, 8.188], [2.809, 9.025, 10.248], [4.007, 6.961, 5.451], [0.66, 5.932, 9.142], [3.516, 7.9, 12.406], [2.395, 1.121, 5.734], [9.372, 10.022, 9.049], [4.128, 2.044, 10.446], [0.201, 0.15, 6.819], [9.241, 6.435, 7.067], [7.943, 5.784, 7.759], [0.154, 2.112, 10.265], [3.154, 8.936, 8.667], [10.156, 8.584, 11.218], [3.115, 2.955, 9.442], [5.884, 4.93, 5.166], [5.708, 5.003, 21.506], [5.71, 8.504, 21.5], [8.236, 1.51, 21.701], [0.296, 8.506, 19.395], [8.233, 8.508, 21.698], [4.451, 1.503, 23.084], [5.484, 1.433, 19.466], [9.701, 5.006, 23.096], [2.981, 8.5, 21.691], [4.464, 7.537, 17.502], [2.628, 5.795, 13.924], [0.461, 1.516, 21.502], [5.609, 1.435, 15.217], [1.557, 6.867, 19.836], [4.453, 5.001, 23.089], [5.252, 5.661, 16.073], [2.69, 6.606, 18.086], [5.741, 3.255, 23.464], [9.925, 3.207, 19.593], [0.457, 5.003, 21.513], [9.702, 8.506, 23.085], [0.61, 8.516, 15.964], [10.549, 5.157, 19.362], [3.302, 3.249, 23.518], [6.327, 9.254, 15.167], [6.678, 8.896, 17.85], [0.493, 10.258, 23.447], [3.7, 5.006, 17.177], [1.87, 10.254, 21.98], [0.459, 8.502, 21.502], [2.985, 1.506, 21.693], [3.303, 10.251, 23.505], [6.595, 1.175, 17.754], [0.19, 1.347, 19.364], [5.314, 4.808, 19.392], [6.404, 4.967, 17.701], [8.552, 6.761, 23.517], [9.705, 1.507, 23.087], [5.712, 1.513, 21.504], [1.866, 3.253, 21.992], [7.157, 7.69, 13.225], [5.741, 10.254, 23.451], [1.859, 1.505, 18.189], [7.118, 6.756, 21.989], [5.484, 10.428, 16.441], [8.233, 5.007, 21.71], [4.32, 3.034, 19.067], [3.303, 6.756, 23.515], [8.192, 10.206, 18.368], [7.12, 10.258, 21.988], [1.848, 4.574, 18.801], [9.526, 8.744, 17.638], [2.413, 3.272, 17.261], [6.824, 3.211, 19.827], [4.45, 8.501, 23.079], [1.865, 6.751, 21.992], [8.554, 10.257, 23.516], [5.329, 8.186, 19.27], [0.492, 6.758, 23.463], [7.117, 3.257, 21.994], [8.045, 10.019, 11.438], [1.645, 10.252, 19.884], [6.913, 10.392, 19.951], [3.536, 10.499, 16.639], [4.184, 6.454, 19.7], [1.813, 8.76, 17.923], [9.317, 1.284, 17.862], [9.583, 10.169, 19.83], [8.554, 3.256, 23.523], [5.741, 6.755, 23.456], [0.493, 3.253, 23.466], [2.982, 5.002, 21.707], [2.333, 10.933, 14.547], [9.32, 5.028, 17.748], [0.696, 5.298, 14.804], [7.963, 5.161, 11.768], [3.39, 5.782, 11.35], [9.167, 7.3, 12.589], [2.948, 10.414, 12.566], [6.741, 6.775, 19.739], [4.342, 10.23, 19.103], [3.326, 2.569, 15.581], [5.551, 6.411, 11.158], [2.698, 10.329, 18.255], [10.091, 7.365, 14.712], [0.867, 3.574, 16.253], [8.163, 3.21, 17.928], [2.359, 8.569, 14.961], [9.547, 6.921, 19.59], [5.444, 4.073, 14.973], [8.068, 6.867, 17.782], [3.24, 7.417, 14.016]]}, "notes_on_the_results": {"known_limit": "Where our DFT code holds a lanthanide's 4f shell in the core, it uses pslibrary's PAW files with an added f projector. That projector was set by agreement with VASP, so a repeat in VASP isn't wholly independent. "}, "run_times": ["melt and quench of 2 cells with the learned potential PET-MAD, 64 runs (164 atoms): 2,030 to 4,439 s each on 4 vCPUs (AMD EPYC, Intel Xeon).", "r²SCAN relaxation in our DFT code, 128 runs (164 atoms): 111 to 1,265 s each on 16 vCPUs (AMD EPYC, Intel Xeon).", "HSE06 single point in our DFT code, 4 runs (164 atoms): 467 to 897 s each on 16 vCPUs (AMD EPYC, Intel Xeon)."]}